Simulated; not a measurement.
{"formula": "BiPtCr2O8", "space_group": "Cmmm", "property": "magnetic ground state among collinear orders", "method": {"name": "r²SCAN+U (U = 1 eV on Cr)", "program": "dft", "known_error": "On oxides and halides with a U in our tests, it told rightly whether a magnet has a net moment or is an antiferromagnet in 158 of 184, missed measured ordered moments by 0.3 μB on average, and gave an order to 10 of 11 that really have none. Its competing phases and elements may have used any of our builds. Put on one zero, their energies agreed within 0.13 meV per atom in nine of ten, but about one magnetic run in fifty ended in another state."}, "notes": ["The moments are spins alone, and a site's is that within a sphere whose radius is about 0.4 of its atom's shortest bond.", "A label such as O2 counts that element's sites, in the structure's order.", "The values with spin–orbit coupling rest on a further run, with no atom moved and the spins started along c. All the others leave it out.", "The polarisation is averaged over about 0.1 eV."], "caution": "Some of these results are doubtful; see the notes after them.", "values": {"magnetic_order": "ferromagnetic", "kind_of_order_is_decided_in_this_method": false, "net_moment_μB_per_formula_unit": 5.0, "magnetisation_T": 0.44, "site_moments_μB": {"Pt": -0.12, "Cr": 2.29, "O2": -0.18}, "spin_polarisation_at_fermi_level_percent": 100, "whole_band_gap_of_the_insulating_spin_eV": 1.45, "with_spin_orbit": {"sizes_of_spin_moments_μB": {"Cr": 2.29, "O": {"from": 0.01, "to": 0.17}}, "net_spin_moment_μB_per_formula_unit": 5.02}, "without_it_on_the_same_k_points": {"sizes_of_spin_moments_μB": {"Cr": 2.29, "O": {"from": 0.0, "to": 0.18}}, "net_spin_moment_μB_per_formula_unit": 5.0}, "list_of_orders": [{"order": "parallel spins", "energy_meV_per_magnetic_atom": 0}, {"order": "spins opposed in none of the Cr–Cr pairs at 3.04 Å, none at 3.23 Å and all at 4.59 Å", "energy_meV_per_magnetic_atom": 0.3}, {"order": "spins opposed in none of the Cr–Cr pairs at 3.04 Å, all at 3.23 Å and all at 4.59 Å", "energy_meV_per_magnetic_atom": 13.2}, {"order": "spins opposed in none of the Cr–Cr pairs at 3.04 Å, all at 3.23 Å and none at 4.59 Å", "energy_meV_per_magnetic_atom": 13.5}, {"order": "spins opposed in all of the Cr–Cr pairs at 3.04 Å, none at 3.23 Å and half at 4.59 Å", "energy_meV_per_magnetic_atom": 91}]}, "structure": {"cell": {"a": 6.439, "b": 6.549, "c": 6.267}, "sites": [["Bi", "2a", 0, 0, 0], ["Pt", "2d", 0, 0, 0.5], ["Cr", "4l", 0, 0.5, 0.2579], ["O", "4g", 0.3206, 0, 0], ["O", "4h", 0.3067, 0, 0.5], ["O", "8n", 0, 0.2003, 0.2624]], "relaxed_in": "r²SCAN+U (U = 1 eV on Cr)", "starting_structure": "a calculated one from the Alexandria database"}, "ground_state": {"method": "r²SCAN+U", "program": "dft", "energy_above_hull_meV_per_atom": 75}, "notes_on_the_results": {"notes": ["By their coarse meshes of k-points, the list's energies can be several meV off.", "The magnetic order is undecided, since the lowest states are too close to rank with confidence. One of them has opposed spins and no net moment, and the values are for another.", "This is the lowest state found from 15 collinear starts. The list's distances and energies, per Cr, are from rougher runs with fewer k-points, on the structure relaxed from parallel spins. With the full k-points, and relaxed only where that promised a gain, the best other state lies 0.3 meV per Cr higher. The list leaves out further states, from +63 up.", "The electrons with a U may settle in several states, and this is the lowest that a search found in this cell.", "It is a half-metal, with its gap in the minority spin.", "The crystal comes out as a metal with its U, which suits insulators: a U favours moments, and an order of charges or orbitals that would open a gap can be missed."]}}